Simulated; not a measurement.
{"formula": "Ti8AlSn2", "space_group": "C2/m", "property": "Bader charges", "method": {"name": "r²SCAN, with Bader's analysis of the density", "program": "our DFT code", "known_error": "In our tests on over 100 crystals, our DFT code's and VASP's mean charges of an element differed by 0.01 e in the median, and by about 0.3 e at most, in perchlorates, where our DFT code's match a calculation with all the electrons."}, "notes": ["Sites are numbered by element in the order of the structure's list, and are given only where an element's atoms differ by 0.05 e or more.", "A Bader charge is not an oxidation state: in a salt it's usually smaller, and in an alloy it also counts how the atoms share the space.", "Our own script averages the atoms' charges, and gives any maximum of the density on a bond between two like atoms of a non-metal or metalloid to those atoms.", "Electrons between the atoms, as in an electride, count as an atom's unless the density has a maximum there.", "The values leave out spin–orbit coupling.", "The remaining notes are on the crystal's structure and ground state.", "r²SCAN can give a metal moments that are too large, or that the real one lacks, and can choose the wrong order."], "structure": {"cell": {"a": 14.525, "b": 4.191, "c": 6.97, "beta": 112.14}, "sites": [["Ti", "4i", 0.0843, 0, 0.442], ["Ti", "4i", 0.1777, 0, 0.9145], ["Ti", "4i", 0.3625, 0, 0.8115], ["Ti", "4i", 0.4581, 0, 0.2392], ["Al", "2a", 0, 0, 0], ["Sn", "4i", 0.2854, 0, 0.3501]], "relaxed_in": "r²SCAN", "starting_structure": "a calculated one from the Alexandria database"}, "values": {"mean_charges_e": {"Ti": 0.5, "Al": -0.96, "Sn": -1.52}, "charges_of_unlike_sites_e": {"Ti1": 0.43, "Ti2": 0.64, "Ti3": 0.59, "Ti4": 0.34}, "mean_basin_volumes_Å3": {"Ti": 15.0, "Al": 20.4, "Sn": 28.1}}, "ground_state": {"method": "r²SCAN", "program": "our DFT code", "energy_above_hull_meV_per_atom": 64, "magnetic_order": "antiferromagnetic"}, "run_times": {"this_property": ["Our DFT code, r²SCAN single point with Bader charges (22 atoms, 288 k-points, spin-polarised): 2.6 min on 16 vCPUs (AMD EPYC)."]}}